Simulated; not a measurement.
{"formula": "CuSCN", "space_group": "P6_3mc", "property": "point defect", "of": {"defect": "interstitial H"}, "method": {"name": "r²SCAN supercell at one k-point, searched from several starting structures in PBEsol, corrected for its size, and set against HSE06's band edges", "program": "VASP 6.6.1, with our DFT code for the band edges and the permittivity, and pydefect 0.10.1 for the correction", "known_error": "Hydrogen's levels were 0.07 eV from measured ones on average in eight semiconductors, though in wide gaps it came out deep where a shallow state is also seen, and localised holes were up to 0.8 eV too deep; formation energies were 0.5 eV off for Schottky and Frenkel pairs, nearly all in halides, and a like calculation of neutral oxygen vacancies was 0.8 eV off."}, "notes": ["Charges from +1 to −1 were calculated, in a supercell of 56 atoms whose images lie 10.0 Å apart. There, at one mean-value k-point, away from Γ, VASP relaxed ten defect structures with PBEsol, and then, with r²SCAN, the best at each charge that the defect held. A relaxation stops, often at its first step in the second functional, once it is predicted to gain under 4 meV more in the first or 8 meV in the second, and that gain is counted. One that runs out of steps may have up to 50 meV left. The size correction (after Kumagai and Oba) uses a static permittivity of 4.8 to 6.4 by axis.", "Only its likeliest places were calculated, so a lower one may have been missed. Only the nearest neighbours are listed, so longer bonds may be left out. HSE06 often makes so wide a gap too narrow, by a few tenths of an eV or, in the widest, by over 2 eV, so levels may lie further from one edge or both than is given, and one just inside the true gap may be missed. The edges' error also passes into the formation energies of charged states, and of those with a shallow or localised carrier.", "The remaining notes are on the crystal's structure and ground state.", "r²SCAN puts Cu's and Ag's filled d levels too high, so such a compound's gap is typically 0.6 to 1.1 eV too narrow, and can close."], "caution": "Some of these results are doubtful; see the notes after them.", "values": {"host_band_gap_eV": 3.2, "stable_charges": [1, 0, -1], "transition_levels": [{"charges": "+1/0", "above_valence_band_eV": null, "below_conduction_band_eV": null}, {"charges": "0/-1", "above_valence_band_eV": 1.17, "below_conduction_band_eV": 2.03, "kind": "hole localised at the defect"}], "formation_energy_with_fermi_level_at_valence_band_top_eV": {"+1": 1.32, "0": 1.4, "-1": 2.57}, "formation_energy_with_fermi_level_in_mid_gap_eV": 0.97, "growth_for_these_energies": {"favours_the_defect": "most", "chemical_potentials_from_elements_at_0_K_eV": {"H": -0.71}, "in_equilibrium_with": ["H₂ gas at 1000 K and 1 bar"]}, "unpaired_electrons": {"+1": 0, "0": 1, "-1": 0}, "capture_of_a_carrier": {"charge_before": 0, "captures": "electron", "zero_phonon_line_eV": 2.03, "relaxation_energy_eV": 0.38, "mean_phonon_energy_meV": 86, "huang_rhys_factor": null, "classical_barrier_to_nonradiative_capture_eV": 1.77, "emission_peak_if_radiative_eV": 1.64, "emission_width_at_300_K_eV": 0.44}}, "structure": {"cell": {"a": 3.789, "c": 10.915}, "sites": [["Cu", "2b", "1/3", "2/3", 0], ["C", "2b", "1/3", "2/3", 0.2793], ["N", "2b", "1/3", "2/3", 0.1726], ["S", "2b", "1/3", "2/3", 0.4315]], "relaxed_in": "r²SCAN", "starting_structure": "a calculated one from the Materials Project"}, "ground_state": {"method": "r²SCAN", "program": "our DFT code", "energy_above_hull_meV_per_atom": 286, "magnetic_order": "none"}, "notes_on_the_results": {"notes": ["Aligned by the mean electrostatic potential, HSE06's valence-band top lies 0.64 eV below r²SCAN's, and its conduction-band bottom 0.36 eV above r²SCAN's, whose gap is 2.20 eV with the supercell's settings. Unless it is said below, a deep level stays put while those edges move, so its depth changes by that edge's shift.", "The level (+1/0) isn't settled, since if the localised hole comes out too deep, it comes out too near the valence band. The crossing (+1/−1) doesn't depend on that, and lies 0.62 eV above the valence-band top. At the level (0/−1) the hole is localised on and around one N (one with 1 C and 1 Cu neighbours). Its energy is taken from the orbital that it empties, in the distorted cell with that orbital filled, since r²SCAN would spread it out, and moves with the valence-band top from r²SCAN to HSE06.", "At a charge of +1, it has 1 N at 1.04 Å. At a charge of −1, it has 1 C at 1.10 Å. At a charge of 0 the defect has the localised hole. 42% of its orbital is on one N, with 30% on one Cu and 9% on one S nearby. The N's bond to C, of 1.23 Å, hardly changes, and its bond to Cu, of 1.89 Å, shortens by 0.06 Å. The angle between those two bonds opens from 125° to 148°.", "At a charge of 0 the defect can capture an electron from the conduction-band bottom, which frees 2.03 eV. The atoms then move, by 2.5 amu^½ Å in mass-weighted distance, and give 0.38 eV to phonons, so the emission peaks at 1.64 eV. Of that relaxation, 0.09 eV is the correction for the cell's size, mostly for the ions' polarisation beyond it. The motion and its forces are only those within the cell. By the forces that set off that motion, the phonons' mean energy is 86 meV, and so the Huang–Rhys factor is 4.5. That makes the band 0.43 eV wide at half its height in the cold, and 0.44 eV at 300 K. The two states' parabolas cross 1.8 eV up, which is the classical barrier to capture without light. Any error in HSE06's gap passes into these energies. Stiff modes rule the phonons' mean energy, and far softer ones the atoms' motion, so that Huang–Rhys factor can't be trusted. The electron is taken from its band's edge, though by this method it first traps itself in this crystal, by 0.42 eV, which would lower the zero-phonon line by as much. In our tests in GaN, this method's emission peaks were 0.15 to 0.9 eV too low.", "These numbers aren't settled, and are only for information. Counted from the valence-band top, the runs put the level (+1/0) at 0.08 eV.", "H₂ is taken as no richer than at 1000 K and 1 bar, and all else is at 0 K. Steam and hydrogen's other gaseous compounds are counted only as solids at 0 K, so in a crystal that hydrogen reduces easily the true formation energy is higher. With the Fermi level less than 0.63 eV below the conduction-band bottom its energy is below zero, so it would form until it had pushed the Fermi level back."]}, "run_times": {"this_property": ["Our DFT code, r²SCAN single point (8 atoms, 108 k-points): 6 s on 4 vCPUs (Intel Xeon 6975P-C).", "Our DFT code, HSE06 single point with band energies (8 atoms, 108 k-points, bands at 2 k-points): 28 s on 16 vCPUs (AMD EPYC).", "Our DFT code, r²SCAN single point with band energies (8 atoms, 192 k-points, bands at 4 k-points): 6 s on 4 vCPUs (Intel Xeon 6975P-C).", "Our DFT code, r²SCAN DFPT Γ-point phonons, permittivity and Born charges with their ground state (8 atoms, 147 k-points, further k-points of its own for the field's response): 1.9 min on 4 vCPUs (Intel Xeon Platinum 8259CL).", "pydefect, finite-size charge corrections, 16 runs: 1 to 6 s each on 4 vCPUs, summing to 48 s.", "Its runs, timed or not, include those on the perfect crystal, and any on an element, but not those behind its hull of competing phases."]}}